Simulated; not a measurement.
{"formula": "Rb3InSb2", "space_group": "Ibam", "property": "spin–orbit splittings at the band edges", "method": {"name": "r²SCAN with spin–orbit coupling", "program": "dft", "known_error": "In our tests on 11 semiconductors with no atom heavier than tellurium, r²SCAN's split-off energies were typically 5% under the measured ones (in Carrier and Wei, arXiv:cond-mat/0403409), while its gaps are usually too narrow, and its spin splittings have had only one test against measurement (Sakano et al., arXiv:1205.3005)."}, "notes": ["The bands, and so the gap, were made self-consistent with spin–orbit coupling, with no atom moved.", "The crystal has an inversion, which with time reversal keeps every level twofold, so no band's spins are split.", "Coordinates of k are in the reciprocal axes of the conventional cell.", "The remaining notes are on the crystal's structure and ground state.", "Without spin–orbit coupling, a narrow gap in r²SCAN+rVV10 of a compound of Sb, Te, Hg or Tl can be too wide as well as too narrow."], "structure": {"cell": {"a": 8.617, "b": 15.709, "c": 7.529}, "sites": [["Rb", "4a", 0, 0, 0.25], ["Rb", "8j", 0.2081, 0.3264, 0], ["In", "4b", 0.5, 0, 0.25], ["Sb", "8j", 0.1881, 0.5978, 0]], "relaxed_in": "r²SCAN+rVV10", "starting_structure": "a calculated one, made by putting other elements into a structure from the Materials Project or the Crystallography Open Database and relaxing it with the learned potential PET-OMat"}, "values": {"r²SCAN_gap_without_the_coupling_eV": 1.0, "r²SCAN_gap_with_the_coupling_eV": 0.95, "valence_top_at": "near k = (0, 0, 0.17)", "conduction_bottom_at": "Γ", "valence_spin_splitting_meV": 0, "valence_spin_splitting_coefficient_α_eV_Å": 0, "conduction_spin_splitting_meV": 0, "conduction_spin_splitting_coefficient_α_eV_Å": 0}, "ground_state": {"method": "r²SCAN+rVV10", "program": "dft", "energy_above_hull_meV_per_atom": 0, "magnetic_order": "none"}, "notes_on_the_results": {"notes": ["Without the coupling, neither edge is a threefold level that lies clear of the other bands, so no split-off energy is given."]}, "run_times": {"this_property": ["r²SCAN single point, 2 runs (12 atoms): 21 s (3×3×3 k-mesh) and 34 s (75 k-points) on 4 vCPUs (Intel Xeon).", "r²SCAN single point with band energies (12 atoms, 3×3×3 k-mesh, bands at 47 k-points): 8 s on 16 vCPUs (AMD EPYC).", "r²SCAN single point with band energies (12 atoms, 3×3×3 k-mesh, bands at 11 k-points): 14 s on 4 vCPUs (Intel Xeon).", "r²SCAN+SOC single point with band energies (12 atoms, 3×3×3 k-mesh, with a search for the band edges over many further k-points): 12 s on 16 vCPUs (AMD EPYC).", "Together these used 9.9 vCPU-minutes."]}}